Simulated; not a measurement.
{"material": "amorphous SiO₂/largely crystalline HfO₂ with an oxide layer of Tc, at 10.9×10¹⁴ cations/cm²", "family": "thinner and thicker dipole layers between amorphous silica and largely crystalline hafnia", "design": {"dopant": "Tc", "codopant": null, "share": 50, "cations": 12}, "added_cations_1e14_per_cm2": {"Tc": 10.88}, "method": "Learned potentials made this structure. NEP89 quenched the two films, and PET-MAD relaxed them, and then, with every mass set to 25 u, melted the middle of the stack at 5000 K, held it at 3200 K for 4.5 ps, cooled it to 1400 K in 9 ps and then to 100 K, and relaxed it. r²SCAN at 500 eV (PAW, Γ point, dipole correction) then relaxed it for up to 12 steps, towards 0.12 eV/Å. Atoms tagged 0 stayed where the potentials put them, and those tagged 2 moved as one body. The undoped stacks' and crystalline oxides' values were calculated beforehand in the DFT code, with the same PAW files. A threshold shift is the vacuum step of a blank, which is the same stack with a layer of HfO₂, less this stack's. In trials with Tc alone, at eight cations a cell, no chain of bonds joined the silica to the hafnia in 8 of 11 cells. The shift of such a cell is that of two separate faces with the oxide between them, and not of a bonded gate stack. The blank's layer has as many cations as this one. What HSE06 adds to the blank is taken from a blank with eight. No cell was tested for whether bonds still join the silica to the hafnia.", "check_against_measurements": "At this dose the method failed its check. With La, Al and Y, mean shifts from the blank were 0.37 V off, where predicting no shift gives 0.29, though the three came out in the measured order. From the stack with no layer, which wasn't the check's zero, they were 0.20 V off. The measured values were interpolated or scaled from other doses, and the other elements and quantities are unchecked at this one. No measured shift was compared for Tc.", "limits": "There is no silicon channel, gate metal or fixed charge, and the layer was put at the interface by hand. The potentials have no explicit long-range electrostatics. PET-MAD's energies favour large dipoles more than r²SCAN's do, so it probably exaggerates differences between layers. The slab's free faces can set its gap. The melt's height is fixed by an assumed volume for each oxide, which the added thickness mostly repeats.", "note": "This is one small glass. Its step scatters from glass to glass by 0.6 to 1.2 V, depending on the layer, so only the mean of many is a prediction. A state's shares are as the DFT code divides it among the atoms, and another division would give other shares.", "zero_of_the_shifts": "The blank only adds HfO₂ to HfO₂, which should shift nothing, yet its vacuum step lies 0.41 ± 0.05 V from that of the stack with no layer, for an unknown cause. So the zero of these shifts is unsure by about that much, and those from the blank were mostly more negative than the measured ones.", "r2SCAN": {"vacuum_step_hafnia_less_silica_eV": -1.102, "slab_gap_eV": 1.71, "highest_filled_state_shares": {"O": 0.95, "Si": 0.0, "Hf": 0.04, "Tc": 0.0}, "lowest_empty_state_shares": {"O": 0.48, "Si": 0.0, "Hf": 0.04, "Tc": 0.49}, "threshold_shift_V": 0.005, "largest_force_left_eV_per_angstrom": 1.522, "dopants": {"Tc": {"effective_coordination_number": 3.93, "oxygen_bond_angstrom": 1.713, "share_of_its_oxygens_on_Si": 0.08, "share_of_its_oxygens_on_Hf": 0.44}}, "Si_O_Si_bridges": 46, "oxygens_on_one_Si": 4, "O_O_bonds": 0}, "structure_from_the_learned_potentials": {"cell_angstrom": [10.5, 10.5, 36.0], "elements": "O O Si O Si Si Si O O O O Si O O O O O O O Si O Si O Si O Si Si O O Si O Si O O O O O Si O O Si O Si Si O O Si O O O O Si Si O O O Si O Si O O O O O O O O Si O Si Si O O O O O Hf O O Hf Hf Hf O O Hf O O O O O Hf O O Hf Hf Hf Hf O O O O O Hf O Hf O O O Hf O O O O O O O Hf Hf Hf Hf Hf O Hf Hf O O O O O O Hf O O Hf O O O Hf O O Hf O O O O O Tc O O O O O O Tc O O O O O Tc O Tc O Tc O O O O O O Tc O O O Tc O O O O Tc Tc O O O O Tc Tc O O O O O O Tc O O O O", "tags": "101011100100100101101010100100100100001110111010000001001110011101100010112121111111211222211212121111211221211222221111112121111111211112211111111111111111111111111111111111111111111111111111111111", "positions_angstrom": [[3.51, 1.22, 10.134], [4.858, 1.587, 7.799], [5.027, 6.915, 9.68], [4.294, 5.002, 6.877], [10.498, 2.466, 11.845], [2.449, 0.685, 11.214], [3.298, 6.172, 12.014], [9.667, 4.363, 6.281], [8.791, 8.791, 8.425], [1.475, 1.875, 11.631], [9.619, 6.216, 7.945], [8.195, 3.984, 6.902], [4.346, 5.961, 10.809], [8.882, 0.385, 5.33], [7.023, 5.058, 6.546], [1.946, 5.28, 11.847], [2.601, 3.229, 6.065], [3.18, 10.424, 12.488], [6.366, 3.752, 13.868], [2.325, 1.642, 6.166], [1.52, 5.235, 14.389], [7.65, 1.052, 6.176], [8.769, 7.027, 20.439], [9.894, 7.629, 8.681], [6.041, 8.625, 13.064], [5.708, 5.776, 7.134], [1.197, 8.036, 6.405], [10.054, 6.118, 12.615], [0.794, 8.129, 8.003], [0.125, 5.529, 6.851], [5.824, 8.136, 10.428], [8.999, 10.402, 8.43], [2.305, 1.253, 7.769], [3.913, 5.811, 13.487], [0.942, 1.291, 5.424], [7.701, 0.554, 7.728], [5.988, 5.991, 8.722], [3.509, 1.893, 8.676], [7.263, 10.234, 11.424], [8.014, 7.612, 11.767], [3.106, 4.907, 14.579], [0.524, 9.231, 5.553], [6.798, 8.671, 11.621], [2.194, 9.118, 12.238], [0.123, 3.593, 12.984], [8.339, 3.732, 8.499], [0.746, 5.073, 12.952], [3.242, 3.494, 8.686], [4.696, 9.592, 7.242], [5.389, 7.23, 6.472], [7.774, 2.646, 6.123], [4.857, 0.524, 6.541], [4.173, 8.086, 7.15], [8.339, 5.142, 10.782], [3.883, 7.493, 8.644], [3.593, 0.827, 5.557], [8.526, 3.664, 10.093], [10.402, 2.989, 18.893], [9.093, 6.486, 11.349], [1.544, 5.079, 7.511], [6.196, 0.616, 5.642], [9.365, 1.362, 12.261], [7.973, 7.552, 14.95], [10.025, 7.232, 10.244], [0.556, 6.672, 5.784], [9.203, 0.461, 9.902], [3.524, 3.356, 14.291], [10.387, 0.167, 5.91], [2.803, 8.039, 6.289], [2.924, 4.26, 7.281], [8.261, 0.98, 11.112], [10.269, 0.291, 7.52], [4.931, 2.772, 27.424], [8.455, 1.092, 27.824], [6.008, 4.507, 28.846], [1.748, 1.315, 20.552], [1.733, 6.253, 29.823], [4.959, 6.27, 27.405], [3.454, 6.772, 18.521], [5.241, 6.132, 25.301], [2.811, 4.521, 23.626], [2.901, 7.958, 23.225], [8.803, 0.841, 23.719], [8.293, 8.032, 27.93], [9.418, 1.004, 29.601], [3.219, 7.797, 26.095], [2.528, 4.143, 21.775], [6.006, 1.006, 28.853], [8.204, 2.754, 29.948], [3.063, 8.005, 29.784], [6.896, 6.259, 28.228], [2.532, 9.668, 27.953], [6.124, 4.357, 18.479], [1.733, 9.75, 29.827], [4.002, 8.017, 28.012], [6.897, 2.756, 28.228], [1.602, 6.193, 26.188], [8.202, 6.249, 29.943], [6.928, 8.966, 20.617], [6.207, 4.65, 24.317], [8.268, 1.514, 17.796], [2.11, 8.625, 21.574], [9.42, 4.505, 29.588], [3.062, 9.798, 18.946], [8.937, 0.743, 25.829], [3.059, 1.003, 29.774], [10.482, 2.747, 28.885], [4.077, 6.227, 23.576], [6.897, 9.757, 28.231], [8.437, 4.355, 27.86], [2.544, 6.234, 28.017], [8.202, 9.751, 29.954], [10.481, 6.252, 28.887], [10.48, 9.75, 28.896], [6.006, 8.007, 28.855], [0.693, 4.5, 30.661], [3.994, 4.479, 27.972], [3.943, 1.069, 27.917], [5.525, 9.788, 25.088], [8.84, 4.504, 25.746], [1.471, 9.879, 20.175], [7.947, 1.115, 20.961], [9.418, 8.005, 29.597], [9.016, 5.504, 21.97], [3.061, 4.506, 29.773], [10.242, 2.357, 21.844], [3.601, 9.575, 24.309], [6.908, 2.43, 22.984], [5.471, 1.322, 25.054], [2.853, 1.054, 26.193], [1.29, 3.297, 20.538], [4.909, 9.77, 27.187], [0.693, 1.005, 30.67], [1.186, 2.515, 26.143], [4.999, 3.47, 20.819], [0.114, 8.891, 16.193], [2.441, 2.862, 27.914], [1.732, 2.752, 29.821], [0.692, 7.999, 30.668], [3.997, 1.972, 18.421], [2.102, 9.666, 25.852], [3.394, 4.928, 25.902], [0.716, 8.071, 26.259], [0.397, 0.423, 26.041], [0.15, 0.229, 18.592], [10.161, 10.123, 21.51], [6.76, 8.702, 14.791], [7.151, 5.787, 26.262], [9.664, 2.593, 25.74], [9.249, 6.353, 17.807], [3.528, 5.125, 16.149], [7.216, 10.15, 26.227], [7.587, 2.426, 10.68], [5.258, 2.637, 14.467], [1.172, 6.085, 17.286], [5.898, 7.898, 24.951], [5.379, 1.212, 13.587], [2.632, 7.878, 15.727], [1.168, 8.951, 13.496], [6.049, 4.599, 20.15], [8.94, 4.671, 23.754], [4.462, 0.456, 18.999], [0.493, 4.548, 26.44], [2.669, 5.535, 17.734], [2.223, 0.071, 15.684], [5.599, 2.329, 16.074], [7.437, 10.211, 15.085], [5.003, 0.585, 20.596], [2.391, 4.239, 18.867], [5.467, 6.166, 20.449], [10.167, 7.918, 24.547], [9.618, 6.513, 25.427], [5.707, 10.363, 18.044], [4.645, 8.28, 21.999], [9.362, 7.614, 18.905], [7.208, 7.043, 22.559], [1.148, 8.957, 24.055], [8.396, 8.868, 18.35], [2.926, 7.738, 11.975], [6.004, 2.862, 24.31], [9.937, 1.648, 17.859], [1.561, 9.813, 10.882], [0.508, 8.196, 19.183], [7.206, 2.917, 25.907], [4.353, 3.151, 23.741], [1.532, 9.089, 15.319], [6.354, 8.468, 22.096], [9.024, 9.122, 24.85], [6.595, 9.808, 23.22], [0.036, 1.903, 16.304], [5.531, 8.388, 15.89], [7.645, 4.423, 20.961], [0.025, 4.794, 21.061], [9.228, 0.991, 22.024], [1.643, 6.352, 24.134], [9.874, 7.297, 22.951], [10.048, 3.207, 10.463], [1.679, 3.096, 24.408]]}, "structure_after_r2SCAN": {"cell_angstrom": [10.5, 10.5, 36.0], "elements": "O O Si O Si Si Si O O O O Si O O O O O O O Si O Si O Si O Si Si O O Si O Si O O O O O Si O O Si O Si Si O O Si O O O O Si Si O O O Si O Si O O O O O O O O Si O Si Si O O O O O Hf O O Hf Hf Hf O O Hf O O O O O Hf O O Hf Hf Hf Hf O O O O O Hf O Hf O O O Hf O O O O O O O Hf Hf Hf Hf Hf O Hf Hf O O O O O O Hf O O Hf O O O Hf O O Hf O O O O O Tc O O O O O O Tc O O O O O Tc O Tc O Tc O O O O O O Tc O O O Tc O O O O Tc Tc O O O O Tc Tc O O O O O O Tc O O O O", "tags": "101011100100100101101010100100100100001110111010000001001110011101100010112121111111211222211212121111211221211222221111112121111111211112211111111111111111111111111111111111111111111111111111111111", "positions_angstrom": [[3.522, 1.254, 10.144], [4.858, 1.587, 7.799], [5.033, 6.938, 9.671], [4.294, 5.002, 6.877], [10.496, 2.539, 11.872], [2.403, 0.775, 11.187], [3.154, 6.309, 11.956], [9.667, 4.363, 6.281], [8.791, 8.791, 8.425], [1.493, 2.004, 11.638], [9.619, 6.216, 7.945], [8.195, 3.984, 6.902], [4.305, 6.082, 10.847], [8.882, 0.385, 5.33], [7.023, 5.058, 6.546], [1.9, 5.275, 11.866], [2.601, 3.229, 6.065], [2.994, 10.391, 12.445], [6.263, 4.266, 13.708], [2.325, 1.642, 6.166], [1.384, 5.45, 14.396], [7.65, 1.052, 6.176], [7.783, 8.09, 20.124], [9.894, 7.629, 8.681], [5.84, 8.665, 12.9], [5.708, 5.776, 7.134], [1.197, 8.036, 6.405], [9.98, 6.142, 12.595], [0.794, 8.129, 8.003], [0.125, 5.529, 6.851], [5.872, 8.181, 10.31], [8.999, 10.402, 8.43], [2.305, 1.253, 7.769], [3.732, 6.194, 13.47], [0.942, 1.291, 5.424], [7.701, 0.554, 7.728], [5.988, 5.991, 8.722], [3.509, 1.893, 8.676], [7.272, 10.265, 11.426], [7.966, 7.649, 11.795], [2.983, 5.368, 14.665], [0.524, 9.231, 5.553], [6.764, 8.713, 11.56], [1.928, 9.189, 12.048], [0.089, 3.637, 13.041], [8.339, 3.732, 8.499], [0.681, 5.129, 12.966], [3.242, 3.494, 8.686], [4.696, 9.592, 7.242], [5.389, 7.23, 6.472], [7.774, 2.646, 6.123], [4.857, 0.524, 6.541], [4.173, 8.086, 7.15], [8.275, 5.194, 10.742], [3.883, 7.493, 8.644], [3.593, 0.827, 5.557], [8.507, 3.705, 10.099], [9.857, 4.198, 18.437], [9.03, 6.522, 11.339], [1.544, 5.079, 7.511], [6.196, 0.616, 5.642], [9.39, 1.39, 12.246], [7.488, 7.694, 15.078], [9.986, 7.263, 10.248], [0.556, 6.672, 5.784], [9.197, 0.487, 9.89], [3.546, 3.842, 14.57], [10.387, 0.167, 5.91], [2.803, 8.039, 6.289], [2.924, 4.26, 7.281], [8.271, 1.009, 11.109], [10.269, 0.291, 7.52], [3.987, 4.04, 27.209], [7.512, 2.337, 27.601], [5.065, 5.777, 28.628], [0.794, 2.492, 20.388], [0.79, 7.523, 29.605], [4.019, 7.536, 27.204], [2.84, 7.809, 18.404], [4.273, 7.425, 25.1], [1.864, 5.736, 23.438], [1.998, 9.215, 23.01], [7.915, 2.147, 23.521], [7.356, 9.308, 27.708], [8.475, 2.274, 29.383], [2.32, 9.04, 25.854], [1.565, 5.348, 21.598], [5.063, 2.276, 28.635], [7.261, 4.024, 29.729], [2.12, 9.275, 29.566], [5.953, 7.529, 28.01], [1.605, 10.93, 27.733], [4.81, 5.644, 18.449], [0.79, 11.02, 29.608], [3.058, 9.284, 27.792], [5.954, 4.026, 28.01], [0.641, 7.445, 25.994], [7.259, 7.519, 29.725], [6.074, 10.093, 20.41], [5.215, 5.934, 24.108], [7.306, 3.155, 18.055], [1.214, 9.873, 21.355], [8.477, 5.775, 29.37], [1.868, 10.996, 18.518], [8.047, 1.947, 25.619], [2.116, 2.272, 29.556], [9.538, 4.017, 28.666], [3.095, 7.459, 23.398], [5.953, 11.026, 28.013], [7.492, 5.638, 27.649], [1.603, 7.518, 27.809], [7.259, 11.02, 29.736], [9.538, 7.522, 28.669], [9.537, 11.02, 28.678], [5.063, 9.276, 28.637], [-0.25, 5.77, 30.442], [3.053, 5.746, 27.758], [3.007, 2.336, 27.699], [4.629, 11.049, 24.851], [7.904, 5.761, 25.538], [0.473, 11.087, 19.98], [6.874, 2.2, 20.842], [8.475, 9.275, 29.378], [8.051, 6.664, 21.73], [2.118, 5.776, 29.554], [9.2, 3.518, 21.431], [2.696, 10.839, 24.081], [5.996, 3.739, 22.853], [4.551, 2.582, 24.845], [1.929, 2.319, 25.972], [0.391, 4.484, 20.316], [3.983, 11.031, 26.948], [-0.25, 2.275, 30.452], [0.231, 3.768, 25.956], [4.15, 4.169, 20.666], [-0.54, 9.439, 15.774], [1.508, 4.118, 27.706], [0.789, 4.022, 29.603], [-0.251, 9.269, 30.45], [3.27, 2.84, 17.678], [1.193, 10.928, 25.616], [2.434, 6.183, 25.706], [-0.193, 9.332, 26.045], [-0.505, 1.674, 25.846], [-1.03, 1.44, 18.556], [9.17, 11.279, 21.35], [6.3, 8.823, 14.697], [6.206, 7.084, 26.036], [8.695, 3.824, 25.569], [8.752, 7.239, 17.66], [3.254, 5.924, 16.167], [6.305, 11.374, 25.994], [7.592, 2.455, 10.691], [5.226, 3.086, 14.31], [0.809, 6.826, 17.007], [4.95, 9.152, 24.639], [5.123, 1.842, 13.203], [2.093, 8.805, 15.657], [0.765, 9.089, 13.196], [4.925, 5.543, 20.136], [8.006, 5.894, 23.544], [3.471, 1.313, 18.363], [-0.452, 5.785, 26.266], [2.283, 6.428, 17.659], [1.302, 0.828, 14.994], [5.775, 2.522, 15.751], [6.893, 10.364, 14.969], [4.135, 1.453, 19.907], [1.861, 5.239, 18.866], [4.154, 6.88, 20.75], [9.286, 9.11, 24.286], [8.724, 7.739, 25.234], [4.474, 10.899, 17.39], [3.765, 9.456, 21.766], [8.53, 8.58, 18.623], [6.27, 8.202, 22.344], [0.246, 10.202, 23.828], [7.51, 9.642, 17.83], [2.582, 7.786, 11.734], [5.037, 4.157, 24.137], [8.925, 2.889, 17.745], [1.444, 10.002, 10.706], [-0.45, 9.357, 19.032], [6.23, 4.237, 25.736], [3.388, 4.364, 23.495], [0.89, 9.708, 14.949], [5.471, 9.656, 21.891], [8.187, 10.363, 24.606], [5.73, 11.026, 22.984], [-1.315, 2.789, 16.093], [4.916, 8.538, 15.615], [6.597, 5.578, 20.761], [-0.948, 5.936, 20.81], [8.232, 2.16, 21.801], [0.66, 7.622, 23.934], [8.882, 8.461, 22.725], [10.033, 3.289, 10.499], [0.69, 4.346, 24.216]]}, "run_times": ["melt and quench of 2 cells with the learned potential PET-MAD, 64 runs (198 atoms): 2,517 to 8,341 s each on 4 vCPUs (AMD EPYC, Intel Xeon).", "r²SCAN relaxation, 91 runs (198 atoms): 390 to 1,770 s each on 16 vCPUs (AMD EPYC, Intel Xeon).", "HSE06 single point (198 atoms): 1,706 s on 16 vCPUs (AMD EPYC).", "r²SCAN relaxation, 2 runs (198 atoms): 1,779 to 1,845 s each on 16 vCPUs (AMD EPYC, Intel Xeon)."]}